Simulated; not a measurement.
{"formula": "CoBO3", "space_group": "R-3c", "property": "point defect", "of": {"defect": "C on O's site"}, "method": {"name": "HSE06 supercell at one k-point, with the atoms held where r²SCAN left them after a search in PBEsol, and corrected for its size", "program": "VASP 6.6.1, with our DFT code for the band gap and the permittivities, and pydefect 0.10.1 for the correction"}, "notes": ["Charges from 0 to −2 were calculated, in a supercell of 110 atoms whose images lie 9.5 Å apart. There, at one mean-value k-point, away from Γ, VASP relaxed eight defect structures with PBEsol, and then, with r²SCAN, the best at each charge that the defect held. A relaxation stops, often at its first step in the second functional, once it is predicted to gain under 4 meV more in the first or 8 meV in the second, and that gain is counted. One that runs out of steps may have up to 50 meV left. The size correction (after Kumagai and Oba) uses a static permittivity of 8.8.", "VASP then ran HSE06 on one of the defect's structures and on the perfect cell, with the atoms held. Those are the states that were stable in r²SCAN or might become so, and the hybrid hasn't tested any other charge. The valence-band top is the perfect cell's highest level, moved by r²SCAN's step from its k-point to the true top, and the gap of 3.3 eV is HSE06's by our DFT code.", "Only the nearest neighbours are listed, so longer bonds may be left out. The host's Co may turn high-spin beside a defect, which wasn't sought, so lower states may have been missed.", "HSE06 may make the gap of a non-magnetic compound of Co far too wide, as it does pyrite's by over 1 eV, so levels may lie nearer one edge or both than is given.", "The remaining notes are on the crystal's structure and ground state.", "The gap in r²SCAN is typically 20 to 30% too narrow, by our tests."], "structure": {"cell": {"a": 4.448, "c": 13.652}, "sites": [["Co", "6b", 0, 0, 0], ["B", "6a", 0, 0, 0.25], ["O", "18e", 0.3086, 0, 0.25]], "relaxed_in": "r²SCAN", "starting_structure": "a calculated one from the Open Quantum Materials Database"}, "values": {"host_band_gap_eV": 3.27, "stable_charges": [0], "further_charges_may_be_stable": true, "transition_levels": []}, "ground_state": {"method": "r²SCAN", "program": "our DFT code", "energy_above_hull_meV_per_atom": 42, "magnetic_order": "none"}, "notes_on_the_results": {"notes": ["The defect is neutral at every Fermi level, with no level found in the gap. No positive state was found to be stable in the gap. No negative state was found to be stable in the gap.", "Counting from the valence-band top, the study from r²SCAN's energies, in the same gap, has no level in the gap.", "At a charge of 0, it has 1 B at 1.56 Å and 2 Co at 1.82 Å, where O had 1 B at 1.37 Å and 2 Co at 1.92 Å.", "No run was made at a positive charge, since the search stops where PBEsol shows no level of the defect's own for more holes, so such a state isn't ruled out."], "on_the_method": {"known_error": "Only two deep acceptors' levels were checked, which were 0.06 and 0.13 eV deeper than measured."}}, "run_times": {"this_property": ["Our DFT code, r²SCAN single point (10 atoms, 100 k-points): 5 s on 4 vCPUs (Intel Xeon).", "Our DFT code, HSE06 single point with band energies (10 atoms, 200 k-points, bands at 2 k-points): 50 s on 16 vCPUs (Intel Xeon).", "Our DFT code, r²SCAN single point with band energies (10 atoms, 245 k-points, bands at 4 k-points): 5 s on 4 vCPUs (Intel Xeon).", "Our DFT code, r²SCAN DFPT Γ-point phonons, permittivity and Born charges with their ground state (10 atoms, 320 k-points, further k-points of its own for the field's response): 26 s on 16 vCPUs (Intel Xeon).", "pydefect, finite-size charge corrections, 5 runs: 2 to 3 s each on 4 vCPUs (AMD EPYC), summing to 13 s.", "Its runs, timed or not, include those on the perfect crystal, and the semilocal search for the defect's structures."]}}